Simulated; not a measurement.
{"formula": "Na2O2·8H2O", "space_group": "C2/c", "property": "band gap", "method": {"name": "HSE06, without phonons or spin–orbit coupling, but for the values that name the coupling", "program": "dft", "known_error": "In our tests on crystals other than halides to which it gave 4 to 6 eV, HSE06 missed 14 measured band gaps by 0.4 eV on average, nearly always too narrow, and 28 edges of absorption by as much, either way."}, "notes": ["HSE06's band edges were sought on its k-mesh, at points where the ground state's bands lie at or near their edges, and where its own levels pointed to a narrower gap. So a place that symmetry doesn't fix is usually taken from those bands, and is only rough.", "Coordinates of k are in the reciprocal axes of the conventional cell."], "values": {"band_gap_eV": 5.61, "gap_type": "indirect, but nearly direct", "valence_top_at": "near k = (0.64, 0, −0.58)", "conduction_bottom_at": "Γ", "least_direct_gap_eV": 5.63, "least_direct_gap_at": "Γ", "band_gap_with_spin_orbit_eV": 5.61}, "structure": {"cell": {"a": 14.143, "b": 6.391, "c": 11.007, "beta": 118.22}, "sites": [["Na", "8f", 0.2014, 0.0057, 0.432], ["O", "8f", 0.0192, 0.4772, 0.6983], ["O", "8f", 0.0419, 0.1622, 0.4164], ["O", "8f", 0.1118, 0.1264, 0.7043], ["O", "8f", 0.1449, 0.3035, 0.014], ["O", "8f", 0.2128, 0.3403, 0.3438], ["H", "8f", 0.0215, 0.3075, 0.3754], ["H", "8f", 0.0542, 0.0202, 0.6655], ["H", "8f", 0.0688, 0.174, 0.5157], ["H", "8f", 0.0766, 0.2616, 0.7087], ["H", "8f", 0.081, 0.3689, 0.9347], ["H", "8f", 0.1195, 0.2585, 0.0771], ["H", "8f", 0.1441, 0.4135, 0.2855], ["H", "8f", 0.2375, 0.1308, 0.6923]], "relaxed_in": "r²SCAN+rVV10", "starting_structure": "a calculated one from the Materials Project"}, "ground_state": {"method": "r²SCAN+rVV10", "program": "dft", "energy_above_hull_meV_per_atom": 16, "band_gap_eV": 4.31, "magnetic_order": "none"}, "notes_on_the_results": {"notes": ["Spin–orbit coupling doesn't change the gap in r²SCAN on this structure, and so is taken not to change HSE06's."]}, "run_times": {"this_property": ["HSE06 single point with band energies (56 atoms, 12 k-points, bands at 6 k-points): 20 s on 16 vCPUs (AMD EPYC).", "r²SCAN single point, 2 runs (56 atoms): 7 s (24 k-points) and 11 s (100 k-points) on 16 vCPUs (AMD EPYC).", "r²SCAN single point with band energies, 2 runs (56 atoms, 24 k-points): 11 s (bands at 38 k-points) and 17 s (bands at 79 k-points) on 16 vCPUs (AMD EPYC).", "r²SCAN+SOC single point with band energies (56 atoms, 24 k-points, with a search for the band edges over many further k-points): 20 s on 16 vCPUs (AMD EPYC).", "Together these used 23 vCPU-minutes.", "Of these, the runs added for a study of the band edges with spin–orbit coupling (methods run: r²SCAN, r²SCAN+SOC) used 18 vCPU-minutes.", "A calculation may also rest on runs that weren't added for it."]}}